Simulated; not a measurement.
{"formula": "In2ZrCl5F", "space_group": "I4mm", "property": "refractive index and optical absorption", "method": {"name": "r²SCAN+rVV10 by independent particles, moved to HSE06's gap, without excitons, local fields, phonons or spin–orbit coupling", "program": "dft", "known_error": "In our tests on 54 crystals with direct gaps over 1.2 eV, it missed the refractive index measured below the gap by 3% on average, while Abbe numbers were about a quarter too high, and absorption near the edge was often only half the measured."}, "notes": ["The onsets share the error of HSE06's gap. In our tests on 31 oxides and halides of Zn, Cd, Ga, In, Ge, Sn or Sb, HSE06's gap was nearly always narrower than the measured one, by 0.55 eV on average.", "Coordinates of k are in the reciprocal axes of the conventional cell.", "The remaining notes are on the crystal's structure and ground state.", "The gap of a halide in r²SCAN+rVV10 is typically 25 to 35% too narrow, by our tests."], "caution": "The crystal's structure or ground state is in some doubt; see the notes after the results.", "structure": {"cell": {"a": 7.037, "c": 9.509}, "sites": [["In", "4b", 0, 0.5, 0], ["Zr", "2a", 0, 0, 0.2342], ["Cl", "2a", 0, 0, 0.9733], ["Cl", "8c", 0.2491, 0.2491, 0.2233], ["F", "2a", 0, 0, 0.4389]], "relaxed_in": "r²SCAN+rVV10", "starting_structure": "a calculated one from the Alexandria database"}, "values": {"refractive_index_at_long_wavelengths": 2.03, "electronic_permittivity": 4.12, "refractive_index_at_589_nm": 2.11, "refractive_index_at_589_nm_by_polarisation": {"across c": 2.11, "along c": 2.1}, "birefringence_at_long_wavelengths": 0.012, "birefringence_at_589_nm": 0.012, "abbe_number": 18, "onset_of_direct_absorption_at_1_per_μm_eV": 4.01, "onset_above_band_gap_eV": 0.63, "onset_of_direct_absorption_at_10_per_μm_eV": 4.32, "direct_absorption_at_589_nm_per_μm": 0, "efficiency_of_an_ideal_solar_cell_0.5_μm_thick_by_direct_absorption_percent": 0.1}, "ground_state": {"method": "r²SCAN+rVV10", "program": "dft", "energy_above_hull_meV_per_atom": 52, "magnetic_order": "none"}, "notes_on_the_results": {"notes": ["Every transition is moved up by 0.66 eV, which makes the least direct gap 3.56 eV, as in HSE06. The band gap in HSE06 is 3.38 eV, and without phonons nothing is absorbed between the two.", "The transition across r²SCAN+rVV10's least direct gap, at the zone-boundary point k = (0, 0, 1), is forbidden or nearly so: its Kane energy 2|p|²/m is under 0.01 eV. The first transition at that point whose mean Kane energy is 1 eV or more lies 0.45 eV higher.", "Direct absorption that is under 1 per μm, but can still matter in a thick piece, begins at the least direct gap of 3.56 eV.", "Some polarisation reaches 1 per μm at 3.99 eV, and at 4.10 eV all of them do, a spread of 0.12 eV. By axis, it is first reached at 4.10 eV across c and 3.99 eV along c.", "Up to 11 eV, the mean ε₂, smoothed by 0.1 eV, has peaks of 7.7 at 6.0 eV and 4.1 at 8.3 eV.", "The remaining notes are on the crystal's structure and ground state.", "The crystal's relaxation moved far from the starting structure.", "The crystal's strongest bonds, judged by their lengths, formed layers before its relaxation, and now form a three-dimensional network."]}, "run_times": {"this_property": ["HSE06 single point with band energies (9 atoms, 75 k-points, bands at 4 k-points): 21 s on 16 vCPUs (Intel Xeon).", "r²SCAN+rVV10 single point with independent-particle optics (9 atoms, 75 k-points, 88 bands, k·p interpolation between the k-points): 43 s on 4 vCPUs (Intel Xeon).", "r²SCAN+rVV10 single point with independent-particle optics (9 atoms, 75 k-points, 1 k-point for the optics, 24 empty bands): 29 s on 4 vCPUs (Intel Xeon).", "Together these used 10 vCPU-minutes."]}}